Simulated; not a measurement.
{"formula": "MgB2", "space_group": "P6/mmm", "property": "relaxed structure and ground state", "method": {"name": "PBE", "program": "VASP 6.6.1", "in_general": "The crystal is relaxed with density functional theory in VASP, a plane-wave PAW code, using PBE, a GGA functional, with spin. DFT starts from a learned potential's guess (PET-MAD or PET-OMat) where that lies near the starting structure, and from the starting structure too where the guess goes far. A few collinear magnetic orders are tried wherever a moment survives, and the relaxation keeps the starting symmetry unless such an order lowers it. All this is at 0 K, for perfectly ordered crystals, without zero-point energy, spin–orbit coupling, a Hubbard U or long-range dispersion forces. VASP gives the energies, forces and stresses, and our own optimiser moves the atoms and the cell, with the stress corrected for the finite cutoff."}, "structure": {"cell": {"a": 3.075, "c": 3.523}, "sites": [["Mg", "1a", 0, 0, 0], ["B", "2d", "1/3", "2/3", 0.5]], "relaxed_in": "PBE", "starting_structure": "a measured one from the Crystallography Open Database", "before_relaxation": {"space_group": "P6/mmm", "cell": {"a": 3.085, "c": 3.523}, "sites": [["Mg", "1a", 0, 0, 0], ["B", "2d", "1/3", "2/3", 0.5]]}}, "values": {"volume_Å3_per_atom": 9.62, "density_g_per_cm3": 2.64, "formation_energy_eV_per_atom": -0.13, "band_gap_eV": 0.0, "magnetic_order": "none"}, "measured": ["Measured at an unlisted temperature: a = 3.085 Å and c = 3.523 Å (J. Appl. Chem. USSR, engl. trans. 44, 970, 1971; COD 1000026). The relaxed volume is 0.7% smaller."], "notes_on_the_results": {"notes": ["Relaxed MgB₂: space group P6/mmm, 3 atoms in the primitive cell, 9.62 Å³ per atom, 2.64 g/cm³", "Neighbours: Mg has 12 B at 2.50 Å and 6 Mg at 3.08 Å. B has 3 B at 1.78 Å and 6 Mg at 2.50 Å.", "Formation energy: −0.130 eV per atom, from hcp Mg (space group P6_3/mmc) and α-rhombohedral B (space group R-3m).", "Magnetism: no moments survive from a start with parallel spins.", "Band gap (PBE): none, so it is a metal. The density of states at the Fermi level, averaged over about 0.1 eV, is 0.23 per eV per atom."]}, "run_times": {"this_calculation": ["VASP, PBE single point (3 atoms, 6×6×6 k-mesh, spin-polarised, light settings): 6 s on 16 vCPUs (Intel Xeon).", "The learned potential PET-OMat, finite-difference Hessian to precondition DFT's relaxation, 2 runs (3 atoms): 9 to 11 s each on 4 vCPUs.", "VASP, PBE relaxation, 2 runs (3 atoms, 3 steps): 12 s (900 k-points) and 26 s (4,335 k-points) on 16 vCPUs (AMD EPYC).", "VASP, PBE single point with band energies (3 atoms, 1,859 k-points, bands at 288 k-points): 10 s on 16 vCPUs (Intel Xeon).", "Together these used 16 vCPU-minutes."]}}